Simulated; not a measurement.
{"material": "amorphous Zr₀.₉Sc₀.₁O₁.₉₅ on 4H-SiC", "family": "amorphous insulators on GaN and silicon carbide", "design": {"channel": "4H-SiC", "host": "Zr", "guest": "Sc", "share": 0.1, "nitrogen": 0}, "what": "one cell of amorphous Zr₀.₉Sc₀.₁O₁.₉₅", "formula": "Sc4Zr31O68", "method": "Quenched from the melt with the learned potential PET-MAD, which also gave the vibrations, and relaxed with its cell in r²SCAN (our DFT code). The gap with vibrations is from one snapshot, so its difference from the gap at rest is noisy. A gap is at Γ. It passes over one filled level for every 20 anions, and up to as many empty ones that are spread over fewer than ten atoms. The optical permittivity is from r²SCAN in VASP.", "check_against_measurements": {"summary": "Barriers for holes were compared with 18 photoemission values from three groups, mostly of simple oxides on GaN. A change of insulator within one group's values was 0.63 eV off, against 1.03 eV for predicting no change, but among the metal oxides alone it was hardly better than predicting no change. Barriers for electrons failed the same check (1.6 eV off, no better than no change), and oxynitrides, the interface's own dipole and the other properties are unchecked.", "properties": {"barrier for holes": {"bar": "missed, with an error in a change of 0.63 eV, where 0.5 was allowed and predicting no change gives 1.03", "least_change_taken_as_resolved": "0.65 eV"}}, "failed": {"barrier for electrons": "an error in a change of 1.63 eV, against a bar of 0.50 and 1.60 for predicting no change"}}, "known_limit": "Against 12 measured cases on GaN and SiC, ten of this method's conduction edges were within about 0.8 eV, as often high as low. MgO's was about 3 eV too low, and that of an oxide of Al and Ti 1.5 eV too high. So a change in the barrier for electrons between insulators was no better than predicting none.", "caveats": ["By our own rule, a cell is partly crystallised if its cations' strongest Bragg peak is over half a perfect crystal's. Glassy ones have 0.15 to 0.4 of it, and some lie between.", "The hybrid's gaps of these glasses can miss those of real films by about 2 eV either way. Silica's is 9.9 eV against a measured 8.9 (Afanas'ev and Stesmans, 2000), and MgO's barriers on GaN are 2.3 eV for holes and 0.1 for electrons, against a measured 1.2 and 2.8 (Supardan and colleagues, 2019)."], "quench_ps": 13.8, "partly_crystallised": false, "density_g_cm3": 5.231, "optical_permittivity_zz": 4.615, "gap_ev": {"r2scan": 4.214, "hse06": 5.303, "dielectric_dependent_pbe0": 5.751, "dielectric_dependent_pbe0_with_vibrations": 5.587}, "cations": {"Sc": {"anions_around": 5.75, "median_bond_angstrom": 2.081}, "Zr": {"anions_around": 6.677, "median_bond_angstrom": 2.128}}, "largest_force_left_ev_angstrom": 0.032, "structure_from_learned_potential": {"lattice_angstrom": [[10.967, 0.0, 0.0], [0.0, 10.967, 0.0], [0.0, 0.0, 10.967]], "sites_fractional": [["Sc", 0.697, 0.5323, 0.7461], ["O", 0.6446, 0.3198, 0.1607], ["Zr", 0.2364, 0.2376, 0.3283], ["Zr", 0.2528, 0.4472, 0.1391], ["Zr", 0.7566, 0.6234, 0.4137], ["Zr", 0.2279, 0.0933, 0.5881], ["O", 0.0559, 0.7849, 0.3633], ["O", 0.1179, 0.0794, 0.283], ["O", 0.9286, 0.0749, 0.1006], ["O", 0.5158, 0.5295, 0.4363], ["O", 0.5669, 0.5486, 0.0216], ["O", 0.3638, 0.6842, 0.5178], ["Zr", 0.9614, 0.5076, 0.9394], ["O", 0.636, 0.5865, 0.2548], ["Zr", 0.1829, 0.9097, 0.3114], ["O", 0.8713, 0.5681, 0.781], ["O", 0.3706, 0.3367, 0.4378], ["Zr", 0.7872, 0.0478, 0.6974], ["O", 0.1014, 0.6017, 0.8466], ["Zr", 0.4456, 0.6513, 0.9159], ["Sc", 0.6213, 0.7705, 0.6333], ["Zr", 0.9634, 0.7383, 0.2065], ["O", 0.3479, 0.8384, 0.2813], ["O", 0.9057, 0.6759, 0.5357], ["O", 0.0471, 0.6222, 0.0752], ["O", 0.7607, 0.8853, 0.583], ["Zr", 0.5411, 0.9641, 0.8452], ["O", 0.1364, 0.2298, 0.4832], ["O", 0.9935, 0.4452, 0.5279], ["O", 0.1137, 0.1673, 0.7096], ["O", 0.8981, 0.241, 0.4243], ["Zr", 0.4931, 0.1567, 0.4858], ["O", 0.1999, 0.2515, 0.1341], ["O", 0.1124, 0.4009, 0.9939], ["Zr", 0.9277, 0.1139, 0.2902], ["Zr", 0.7092, 0.9368, 0.3987], ["O", 0.6088, 0.1139, 0.7687], ["O", 0.5712, 0.3148, 0.6007], ["O", 0.1547, 0.422, 0.2978], ["Zr", 0.1618, 0.7357, 0.9733], ["Zr", 0.8025, 0.9757, 0.0017], ["O", 0.9154, 0.5763, 0.2877], ["Zr", 0.6946, 0.3963, 0.0083], ["O", 0.0432, 0.4011, 0.7636], ["O", 0.5789, 0.6616, 0.7841], ["Zr", 0.4915, 0.2742, 0.7821], ["O", 0.3899, 0.9962, 0.9473], ["O", 0.8748, 0.338, 0.9736], ["O", 0.3928, 0.157, 0.6473], ["O", 0.2121, 0.5048, 0.6343], ["Zr", 0.3807, 0.4822, 0.5572], ["Zr", 0.6723, 0.6895, 0.1008], ["O", 0.1134, 0.8387, 0.1473], ["O", 0.1486, 0.1157, 0.9575], ["O", 0.3811, 0.5596, 0.2384], ["O", 0.0538, 0.8554, 0.9027], ["O", 0.9627, 0.977, 0.6648], ["Zr", 0.0717, 0.0153, 0.8205], ["O", 0.7713, 0.437, 0.4069], ["O", 0.6459, 0.38, 0.8326], ["O", 0.3353, 0.761, 0.0408], ["Zr", 0.44, 0.8971, 0.1139], ["Zr", 0.5247, 0.4217, 0.2823], ["O", 0.8028, 0.7819, 0.3137], ["O", 0.3074, 0.2797, 0.8555], ["O", 0.3084, 0.527, 0.9729], ["O", 0.8928, 0.0793, 0.8674], ["O", 0.6897, 0.5999, 0.5861], ["O", 0.7245, 0.9162, 0.8294], ["Zr", 0.282, 0.7987, 0.6498], ["O", 0.5649, 0.8014, 0.211], ["Zr", 0.7334, 0.2873, 0.5115], ["Sc", 0.5913, 0.1355, 0.2036], ["O", 0.8273, 0.8057, 0.0753], ["Zr", 0.0217, 0.5754, 0.6584], ["O", 0.3039, 0.716, 0.8086], ["Zr", 0.9668, 0.4123, 0.3481], ["O", 0.2302, 0.9606, 0.7275], ["O", 0.4156, 0.4536, 0.7375], ["O", 0.9072, 0.9786, 0.4145], ["Zr", 0.4627, 0.6966, 0.344], ["O", 0.4784, 0.8772, 0.6918], ["O", 0.63, 0.0182, 0.045], ["Zr", 0.0235, 0.2303, 0.0373], ["O", 0.8342, 0.2351, 0.6602], ["O", 0.6857, 0.0998, 0.5279], ["O", 0.5903, 0.2599, 0.3658], ["O", 0.4077, 0.0765, 0.1659], ["O", 0.3899, 0.3306, 0.1882], ["O", 0.7978, 0.5548, 0.0316], ["O", 0.1791, 0.9251, 0.5033], ["Sc", 0.0089, 0.2833, 0.6199], ["O", 0.3273, 0.0989, 0.4177], ["O", 0.5477, 0.0217, 0.3605], ["Zr", 0.2254, 0.4412, 0.8187], ["O", 0.9671, 0.286, 0.2078], ["O", 0.5549, 0.7968, 0.9802], ["O", 0.5024, 0.2344, 0.9658], ["Zr", 0.9775, 0.8454, 0.5305], ["O", 0.7518, 0.0603, 0.2569], ["O", 0.6062, 0.771, 0.4465], ["Zr", 0.3351, 0.1686, 0.0146], ["O", 0.1056, 0.7426, 0.637]]}, "structure_after_r2scan": {"lattice_angstrom": [[10.765, 0.056, -0.144], [0.056, 11.037, -0.323], [-0.144, -0.323, 10.955]], "sites_fractional": [["Sc", 0.6806, 0.5042, 0.7303], ["O", 0.649, 0.3276, 0.1577], ["Zr", 0.2234, 0.2399, 0.3262], ["Zr", 0.25, 0.4538, 0.1358], ["Zr", 0.753, 0.6122, 0.4187], ["Zr", 0.2298, 0.1007, 0.5825], ["O", 0.0637, 0.7738, 0.3611], ["O", 0.1055, 0.0822, 0.2827], ["O", 0.9211, 0.0729, 0.094], ["O", 0.5111, 0.5321, 0.4461], ["O", 0.578, 0.5696, 0.0287], ["O", 0.3538, 0.6895, 0.5182], ["Zr", 0.9652, 0.507, 0.9399], ["O", 0.6196, 0.5895, 0.2614], ["Zr", 0.1743, 0.9141, 0.3135], ["O", 0.8577, 0.5571, 0.7909], ["O", 0.3634, 0.3487, 0.4178], ["Zr", 0.788, 0.0547, 0.6832], ["O", 0.0943, 0.6105, 0.8516], ["Zr", 0.4495, 0.6585, 0.9196], ["Sc", 0.6396, 0.7731, 0.6565], ["Zr", 0.9647, 0.7197, 0.2081], ["O", 0.3397, 0.8406, 0.2797], ["O", 0.91, 0.6811, 0.5344], ["O", 0.0712, 0.615, 0.0821], ["O", 0.7715, 0.8898, 0.5699], ["Zr", 0.5514, 0.9863, 0.8657], ["O", 0.1382, 0.2433, 0.4888], ["O", 0.9666, 0.446, 0.5378], ["O", 0.123, 0.1782, 0.7121], ["O", 0.8996, 0.2358, 0.4236], ["Zr", 0.4933, 0.1301, 0.4654], ["O", 0.1972, 0.2486, 0.1373], ["O", 0.1164, 0.3937, 0.9889], ["Zr", 0.9109, 0.1043, 0.2835], ["Zr", 0.7006, 0.9186, 0.3909], ["O", 0.6143, 0.1118, 0.7524], ["O", 0.6062, 0.3471, 0.6261], ["O", 0.1479, 0.4216, 0.2976], ["Zr", 0.1546, 0.7473, 0.977], ["Zr", 0.8425, 0.9487, 0.9695], ["O", 0.9185, 0.567, 0.3012], ["Zr", 0.7045, 0.4225, 0.0263], ["O", 0.0431, 0.408, 0.7657], ["O", 0.5674, 0.6444, 0.779], ["Zr", 0.5009, 0.2705, 0.7793], ["O", 0.3833, 0.9853, 0.9604], ["O", 0.8743, 0.3442, 0.9733], ["O", 0.403, 0.1667, 0.6277], ["O", 0.1971, 0.5169, 0.634], ["Zr", 0.3626, 0.4892, 0.5484], ["Zr", 0.6792, 0.707, 0.122], ["O", 0.0991, 0.8415, 0.1463], ["O", 0.1512, 0.1165, 0.9546], ["O", 0.3687, 0.5618, 0.2492], ["O", 0.0332, 0.8729, 0.9055], ["O", 0.9722, 0.9942, 0.6483], ["Zr", 0.0802, 0.0194, 0.8069], ["O", 0.7516, 0.4271, 0.3901], ["O", 0.6264, 0.3862, 0.8634], ["O", 0.3283, 0.7612, 0.0491], ["Zr", 0.4344, 0.8966, 0.1251], ["Zr", 0.5203, 0.4183, 0.2897], ["O", 0.7915, 0.7601, 0.2974], ["O", 0.3244, 0.2819, 0.8675], ["O", 0.3141, 0.5294, 0.9677], ["O", 0.9032, 0.0861, 0.8582], ["O", 0.7073, 0.603, 0.5952], ["O", 0.7291, 0.9055, 0.807], ["Zr", 0.2915, 0.8043, 0.6615], ["O", 0.5697, 0.8207, 0.2319], ["Zr", 0.7301, 0.2848, 0.5011], ["Sc", 0.6091, 0.1463, 0.1468], ["O", 0.8393, 0.8025, 0.0753], ["Zr", 0.0128, 0.5857, 0.6654], ["O", 0.2981, 0.7252, 0.8178], ["Zr", 0.9663, 0.4063, 0.3524], ["O", 0.2458, 0.9763, 0.7238], ["O", 0.3993, 0.4339, 0.7194], ["O", 0.9086, 0.9617, 0.3896], ["Zr", 0.4593, 0.7012, 0.3557], ["O", 0.4847, 0.8697, 0.7139], ["O", 0.6703, 0.0149, 0.021], ["Zr", 0.0146, 0.2277, 0.0366], ["O", 0.8351, 0.2341, 0.6572], ["O", 0.6896, 0.102, 0.514], ["O", 0.5796, 0.2519, 0.3637], ["O", 0.4348, 0.0846, 0.1711], ["O", 0.3994, 0.3425, 0.1525], ["O", 0.82, 0.5681, 0.0633], ["O", 0.175, 0.931, 0.5028], ["Sc", 0.0056, 0.2872, 0.6224], ["O", 0.3148, 0.0962, 0.4034], ["O", 0.5204, 0.962, 0.4235], ["Zr", 0.2278, 0.438, 0.8174], ["O", 0.9554, 0.2792, 0.2065], ["O", 0.557, 0.8033, 0.9958], ["O", 0.5145, 0.1779, 0.9509], ["Zr", 0.9827, 0.8461, 0.5254], ["O", 0.7232, 0.0569, 0.263], ["O", 0.6145, 0.7538, 0.4595], ["Zr", 0.3336, 0.1673, 0.0139], ["O", 0.1031, 0.758, 0.6508]]}, "run_times": ["r²SCAN and HSE06 on the channel's crystal in our DFT code (8 atoms): 8 s on 16 vCPUs (Intel Xeon).", "melt, quench and vibrations of the glass with PET-MAD, 6 runs (103 atoms): 1,187 to 2,094 s each on 4 vCPUs (AMD EPYC, Intel Xeon).", "r²SCAN relaxation of the glass in our DFT code, 6 runs (103 atoms): 127 to 1,680 s each on 16 vCPUs (AMD EPYC, Intel Xeon).", "levels of the glass in our DFT code, once with HSE06 and twice with dielectric-dependent PBE0, 6 runs (103 atoms): 206 to 635 s each on 16 vCPUs (AMD EPYC, Intel Xeon).", "melt and quench of the insulator on the channel with PET-MAD, 10 runs (283 atoms): 1,147 to 2,979 s each on 16 vCPUs (AMD EPYC).", "r²SCAN relaxation of the stack in our DFT code, 10 runs (379 atoms): 227 to 601 s each on 16 vCPUs (Intel Xeon)."]}